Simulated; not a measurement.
{"formula": "C20H12CuN2O4", "space_group": "P2_1/c", "property": "orbital make-up of the electronic states", "method": {"name": "r²SCAN+rVV10, with Löwdin's projections of the states", "program": "our DFT code", "known_error": "In our tests on 61 crystals, our DFT code and VASP agreed within 0.05 eV on a centre and 1 point on a share nine times in ten, but another choice of orbitals often changes a share by 10 to 60% of itself, and typically moves a centre by 0.1 eV, or by 0.3 for an early metal's d and 0.7 for a metal's p."}, "notes": ["Our DFT code projects the states on free atoms' orbitals, made orthogonal by Löwdin's method, and our own script averages over energy, so counts and shares are approximate.", "A shell's centre is the mean energy of the middle 80% of its filled states, over all its element's atoms, and its marks are the means around their 10% and 90% points. Its count includes its share of the bonds, so a formally empty shell has one too.", "Energies are from the valence-band top, and states are counted down to −12 eV. A shell may have gaps between its marks, so its centre is a mean and needn't be a level. Weight in a distant band can pull a mark far out, and the centre too.", "The shares of the highest filled and the lowest empty state are means over any states that are degenerate with them. Those within 0.3 eV can differ, since a flatter band nearby can outweigh that state.", "The rest of the states lies in shells that aren't named, such as most elements' outer s, or in no orbital, as between the atoms. Most metals' empty p shells aren't projected on, so their neighbours' counts and shares take in part of that weight.", "The remaining notes are on the crystal's structure and ground state.", "r²SCAN binds monovalent Cu in oxides too weakly against divalent Cu and the metal, by about 0.1 eV for each Cu atom in our test against measurement. So it makes Cu₂O unstable against CuO and Cu, though the real one is stable.", "Without a U, the gap in r²SCAN+rVV10 of a compound with moments on an open d shell can be several times too narrow.", "r²SCAN+rVV10 can choose the wrong magnetic order, or give one to a crystal that really has none."], "caution": "Some of these results are doubtful; see the notes after them.", "structure": {"cell": {"a": 5.475, "b": 10.7, "c": 14.631, "beta": 92.49}, "sites": [["N", "4e", 0.0082, 0.1481, 0.917], ["H", "4e", 0.1277, 0.0853, 0.2468], ["H", "4e", 0.3078, 0.2098, 0.9926], ["H", "4e", 0.3351, 0.0355, 0.7472], ["H", "4e", 0.388, 0.5162, 0.6163], ["H", "4e", 0.3798, 0.1072, 0.391], ["H", "4e", 0.4219, 0.1905, 0.6262], ["Cu", "2a", 0, 0, 0], ["C", "4e", 0.1006, 0.744, 0.2254], ["C", "4e", 0.0915, 0.1587, 0.295], ["C", "4e", 0.1456, 0.6625, 0.6586], ["C", "4e", 0.1893, 0.2279, 0.9328], ["C", "4e", 0.2157, 0.6527, 0.3852], ["C", "4e", 0.2314, 0.1713, 0.3743], ["C", "4e", 0.2572, 0.7389, 0.306], ["C", "4e", 0.3511, 0.5838, 0.669], ["C", "4e", 0.4564, 0.6823, 0.8138], ["C", "4e", 0.5044, 0.5948, 0.7454], ["O", "4e", -0.0026, 0.6118, 0.3936], ["O", "4e", 0.3884, 0.6265, 0.4396]], "relaxed_in": "r²SCAN+rVV10", "starting_structure": "a measured one from the Crystallography Open Database"}, "values": {"filled_shells": {"N 2p": {"electrons_per_atom": 3.6, "centre_eV": -5.39, "lower_mark_eV": -10.4, "upper_mark_eV": -1.9}, "H 1s": {"electrons_per_atom": 0.7, "centre_eV": -6.35, "lower_mark_eV": -10.1, "upper_mark_eV": -3.8}, "Cu 3d": {"electrons_per_atom": 9.3, "centre_eV": -2.22, "lower_mark_eV": -4.5, "upper_mark_eV": -1.0}, "C 2p": {"electrons_per_atom": 2.7, "centre_eV": -5.47, "lower_mark_eV": -10.0, "upper_mark_eV": -1.7}, "O 2p": {"electrons_per_atom": 4.7, "centre_eV": -3.6, "lower_mark_eV": -7.4, "upper_mark_eV": -1.0}}, "shares_within_0.3_eV_of_the_valence_band_top_percent": {"O 2p": 32, "Cu 3d": 31, "N 2p": 18, "C 2p": 8, "H 1s": 1, "the rest": 9}, "shares_within_0.3_eV_of_the_conduction_band_bottom_percent": {"C 2p": 37, "Cu 3d": 32, "N 2p": 13, "O 2p": 12, "H 1s": 1, "the rest": 6}, "shares_of_the_highest_filled_state_percent": {"O 2p": 33, "Cu 3d": 31, "N 2p": 18, "C 2p": 8, "H 1s": 1, "the rest": 9}, "shares_of_the_lowest_empty_state_percent": {"Cu 3d": 56, "O 2p": 18, "N 2p": 12, "C 2p": 6, "H 1s": 1, "the rest": 8}}, "ground_state": {"method": "r²SCAN+rVV10", "program": "our DFT code", "energy_above_hull_meV_per_atom": 228, "magnetic_order": "antiferromagnetic", "kind_of_order_is_decided_in_this_method": false}, "notes_on_the_results": {"notes": ["What a shell has below the lowest energy that is counted, as in the 2s bands of N, O and F, is left out, so its count can be short. That limit may run through a band here, so the marks and centres of N 2p and H 1s may depend on it.", "The remaining notes are on the crystal's structure and ground state.", "The magnetic order is undecided, since the lowest states are too close to rank with confidence.", "The gap depends on the order: in r²SCAN+rVV10 and on the same k-points, another state, with a net moment of 1.0 μB per formula unit, has a gap that is 0.14 eV narrower."]}, "run_times": {"this_property": ["Our DFT code, r²SCAN+rVV10 single point with density of states (78 atoms, 45 k-points, 240-point k-mesh for the density of states, spin-polarised): 9.7 min on 16 vCPUs (AMD EPYC)."]}}